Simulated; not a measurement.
{"formula": "TaCl4F", "space_group": "I-4", "property": "effective masses", "method": {"name": "r²SCAN+rVV10 without spin–orbit coupling or phonons, as the bare bands' conductivity masses, averaged over each edge's carriers at 300 K", "program": "The DFT code and BoltzTraP2 26.3.1"}, "notes": ["A carrier's mass is the harmonic mean over directions.", "The distance to the next band is the least at one k-point, among the states within 0.1 eV of the edge.", "A density-of-states mass gives the effective density of states at 300 K, and can lie under the conductivity mass where a band isn't parabolic.", "Spin–orbit coupling on its heavy atoms can change the masses markedly.", "Coordinates of k are in the reciprocal axes of the conventional cell.", "The remaining notes are on the crystal's structure and ground state.", "In a crystal of molecules, the gap in r²SCAN+rVV10 was typically 35 to 45% narrower than by G₀W₀ in our tests."], "caution": "The crystal's structure or ground state is in some doubt; see the notes after the results.", "structure": {"cell": {"a": 12.496, "c": 7.98}, "sites": [["Ta", "8g", 0.0476, 0.227, 0.0314], ["Cl", "8g", 0.042, 0.1701, 0.3066], ["Cl", "8g", 0.0368, 0.2336, 0.743], ["Cl", "8g", 0.0604, 0.6299, 0.0709], ["Cl", "8g", 0.1921, 0.7085, 0.4519], ["F", "8g", 0.0825, 0.8751, 0.0085]], "relaxed_in": "r²SCAN+rVV10", "starting_structure": "a measured one from the Crystallography Open Database"}, "values": {"electron_mass_mₑ": 4.0, "electron_masses_by_direction_mₑ": {"in the ab plane": 2.7, "along c": 42}, "electron_density_of_states_mass_mₑ": 6.5, "effective_density_of_conduction_states_at_300_K_per_cm3": 4.2e+20, "conduction_bottom_at": "near k = (0, 0, 0.56)", "distance_to_the_next_conduction_band_eV": 0.07, "hole_mass_mₑ": 33, "hole_masses_by_direction_mₑ": {"in the ab plane": 31, "along c": 37}, "hole_density_of_states_mass_mₑ": 23, "effective_density_of_valence_states_at_300_K_per_cm3": 2.7e+21, "valence_top_at": "near k = (0.34, 0.1, 0.44)", "distance_to_the_next_valence_band_eV": 0.0}, "ground_state": {"method": "r²SCAN+rVV10", "program": "dft", "energy_above_hull_meV_per_atom": 0, "magnetic_order": "none"}, "notes_on_the_results": {"notes": ["The remaining notes are on the crystal's structure and ground state.", "The crystal's relaxation moved far from the starting structure."], "on_the_method": {"known_error": "We have no test on crystals of molecules or on bands as narrow as its electrons' and holes', whose masses depend strongly on the functional, and whose real carriers often hop as small polarons."}}, "run_times": {"this_property": ["r²SCAN+rVV10 single point with band energies, 5 runs (24 atoms, 3×3×3 k-mesh): from 12 s (bands at 18 k-points) to 93 s (bands at 320 k-points) on 16 vCPUs (AMD EPYC), summing to 4.2 min.", "r²SCAN+rVV10 single point with band energies (24 atoms, 3×3×3 k-mesh, bands at 2 k-points): 21 s on 4 vCPUs (AMD EPYC).", "BoltzTraP2, band interpolation and Boltzmann transport (24 atoms, 22 bands, 176 irreducible k-points): 6 s on 4 vCPUs (AMD EPYC).", "Together these used 70 vCPU-minutes."]}}